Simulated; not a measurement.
{"formula": "Sr2Ag3Sn", "space_group": "Cm", "property": "Bader charges", "method": {"name": "r²SCAN, with Bader's analysis of the density", "program": "our DFT code", "known_error": "In our tests on over 100 crystals, our DFT code's and VASP's mean charges of an element differed by 0.01 e in the median, and by about 0.3 e at most, in perchlorates, where our DFT code's match a calculation with all the electrons."}, "notes": ["A Bader charge is not an oxidation state: in a salt it's usually smaller, and in an alloy it also counts how the atoms share the space.", "Our own script averages the atoms' charges, and gives any maximum of the density on a bond between two like atoms of a non-metal or metalloid to those atoms.", "Electrons between the atoms, as in an electride, count as an atom's unless the density has a maximum there.", "The values leave out spin–orbit coupling."], "structure": {"cell": {"a": 11.252, "b": 4.892, "c": 7.937, "beta": 133.08}, "sites": [["Sr", "2a", 0, 0, 0], ["Sr", "2a", 0.0974, 0, 0.5992], ["Ag", "2a", 0.3809, 0, 0.1815], ["Ag", "2a", 0.3846, 0, 0.5771], ["Ag", "2a", 0.708, 0, 0.0259], ["Sn", "2a", 0.7179, 0, 0.4107]], "relaxed_in": "r²SCAN", "starting_structure": "a calculated one from the Alexandria database"}, "values": {"mean_charges_e": {"Sr": 1.38, "Ag": -0.66, "Sn": -0.76}, "mean_basin_volumes_Å3": {"Sr": 20.6, "Ag": 28.3, "Sn": 33.5}}, "ground_state": {"method": "r²SCAN", "program": "our DFT code", "energy_above_hull_meV_per_atom": 31, "magnetic_order": "none"}, "run_times": {"this_property": ["Our DFT code, r²SCAN single point with Bader charges (6 atoms, 576 k-points): 37 s on 4 vCPUs (AMD EPYC)."]}}